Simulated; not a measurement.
{"formula": "ScAl2Ge2", "space_group": "P-3m1", "property": "optical response and colour of a metal", "method": {"name": "r²SCAN", "program": "dft", "known_error": "In our tests on 21 metals, its reflectance near 633 nm missed the measured one by 4 percentage points in the median, but by 19 to 28 in copper, TiN and AuAl₂, and in an earlier test by 38 in VN."}, "notes": ["The spectrum is that of independent particles, without local fields or spin–orbit coupling. The free electrons' damping isn't calculated, but taken as 0.1 eV. The transitions between bands are smeared by 0.1 eV, and their lifetimes, which would smooth peaks and dips, are left out.", "A reflectance is a flat surface's at normal incidence, and the colour is that of its mirror reflection in daylight. They and ε are means over polarisations. The film is free-standing and has that mean ε, and the sunlight is AM1.5G. The sphere is far smaller than the wavelength, and a value for a range is a mean over photon energy. The dip is the lowest clear local minimum from 390 to 750 nm, and its place is only rough.", "The lowest plasmon is taken as the first energy at which ε₁ rises through zero with an ε₂ under 2, or under 5 if that zero is sharp. The strongest peak of energy loss can lie far higher. Over 8 eV ε₁ often grazes zero, so the plasmon can be many eV wide, and another zero could have counted. Its energy hasn't been tested against measurement."], "structure": {"cell": {"a": 4.163, "c": 6.385}, "sites": [["Sc", "1a", 0, 0, 0], ["Al", "2d", "1/3", "2/3", 0.3525], ["Ge", "2d", "1/3", "2/3", 0.7545]], "relaxed_in": "r²SCAN", "starting_structure": "a calculated one, made by putting other elements into a structure from the Materials Project or the Crystallography Open Database and relaxing it with the learned potential PET-OMat"}, "values": {"unscreened_plasma_energy_of_free_electrons_eV": 4.46, "least_unscreened_plasma_energy_over_polarisations_eV": 1.5, "polarisation_of_plasmon_and_onset": "across c", "lowest_plasmon_eV": 15.84, "interband_onset_eV": null, "reflectance_percent": {"450 nm": 48, "550 nm": 48, "633 nm": 50, "650 nm": 50}, "permittivity_at_633_nm": {"ε1": 6.9, "ε2": 20}, "dip_in_reflectance": {"wavelength_nm": 500, "reflectance_percent": 46}, "interband_ε2": {"0.5 eV": 6.5, "0.75 eV": 19, "1 eV": 20, "1.25 eV": 18, "1.5 eV": 19, "2 eV": 19, "3 eV": 19, "5 eV": 11}, "colour_CIELAB": {"L*": 75, "a*": 2, "b*": 0, "C*": 2}, "sunlight_absorbed_by_an_opaque_piece_percent": 47, "daylight_through_a_10_nm_film_percent": 24, "width_of_hyperbolic_range_eV": 0.42, "absorption_of_a_small_sphere_in_water_um2_per_um3": {"400 to 700 nm": 12, "700 to 1350 nm": 5.9}, "mean_interband_ε2_from_800_to_2500_nm": 18}, "ground_state": {"method": "r²SCAN", "program": "dft", "energy_above_hull_meV_per_atom": 13, "magnetic_order": "none"}, "notes_on_the_results": {"notes": ["The free electrons' plasma energy is 4.46 eV (5.4 across c and 1.5 along c). The plasmon is given for light polarised across c, where the crystal conducts best. That polarisation's ε₁ first rises through zero at 1.27 eV, but with an ε₂ of 17 that is too damped to count as a plasmon. The lowest zero that is sharp, or has little loss, is the plasmon at 15.84 eV.", "Up to 8 eV, the mean ε₂ of the transitions between bands has a local peak of 22 at 1.1 eV. For light polarised across c, the ε₂ of the transitions between bands is already over 1 at 0.3 eV, the lowest energy that is looked at, so no onset is given. A clear window, in which it stays under 1 just above the plasmon, is looked for only where the plasmon lies under 5 eV.", "At 633 nm, depending on the polarisation, it reflects 49% across c and 52% along c, a contrast of 3 points.", "The absorption of a small sphere of it in water has no strong, clear peak between 0.5 and 5 eV, but rises to 45 μm² per μm³ by 5 eV. The sphere's plasmon needs ε₁ near −3.5 and a small ε₂.", "From 0.3 eV, the lowest energy that is looked at, to 0.72 eV the crystal is hyperbolic: ε₁ is negative for one polarisation and positive for another, and in both larger in size than ε₂. The loss matters least at 0.47 eV, where ε is −98 + 34i across c and 34 + 5.1i along c. Its upper end is set by the negative ε₁, and just beyond it ε is −24 + 25i across c."]}, "run_times": {"this_property": ["r²SCAN single point with independent-particle optics (5 atoms, 756 k-points, 57 bands, k·p interpolation between the k-points): 40 s on 4 vCPUs (AMD EPYC)."]}}